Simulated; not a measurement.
{"series": "Ta(CH3C(CH2)(CH3)N)(N(CH3)2)3* → Ta(N(CH3)2)3* + CH3C(CH2)(CH3)N*, on the clean faces of conductors", "what_changes": "the face", "about": "These values are gathered from the members' own records, and the series may have further members that aren't given here. A pair of members is compared in the methods that have both. The methods disagree on it if two put it in opposite orders, each by more than any stated margin, and it's otherwise too close to tell if one is within that margin. Signs are counted likewise. A percentage is null where the mean size is within the margin. Agreement between methods doesn't show that they're right.", "quantities": [{"quantity": "the reaction's energy, in eV", "methods_and_checks": ["Plane-wave PAW DFT. rev-vdW-DF2 made the structures and vibrations, from starts that learned potentials proposed, and r²SCAN+rVV10, optB88-vdW and RPBE are single points on those structures. optB88-vdW is close kin to rev-vdW-DF2, so their agreement shows little, and RPBE has no dispersion, so it binds large fragments too weakly. A star marks what is adsorbed. Each fragment is alone in its cell on a clean face, where a film that grows is crowded and rough. Energies are electronic, with no zero-point energy unless they say so. Against 9 binding energies of H, O and small molecules on Ru, Rh and Ir, derived from measurements, the mean absolute error was 0.33 eV (29% of the mean size) in rev-vdW-DF2, 0.49 (43%) in r²SCAN+rVV10, 0.33 (29%) in optB88-vdW and 0.29 (25%) in RPBE. In rev-vdW-DF2, all of them were too strong. RPBE's error is mostly that of NH₃ and two alkanes, which it binds too weakly or not at all. In rev-vdW-DF2, 7 differences between them of over 0.2 eV (0.61 on average) were 25% off, and 100% had the right sign. So rev-vdW-DF2 missed our pass mark (0.2 eV and 25%, with differences under 50% off and 85% right in sign). Trends between faces are barely tested. No measured case had a halogen, a precursor or a large ligand, or was on Mo or a compound. In all 26 whole reactions that were checked against tabulated enthalpies (of metal halides, carbonyls and RuO₄), all four methods put the way from the gaseous precursor to the film too far uphill, by a mean 1.6 to 1.9 eV a molecule (47% to 57% of the mean size). Their spread doesn't show this error, and how it's shared among the steps is unknown."], "members": [{"member": "Al₃Ta(110)", "rev-vdW-DF2": 0.56, "r²SCAN+rVV10": 0.67, "optB88-vdW": 0.6, "RPBE": 0.43}, {"member": "TaSi₂(10-12)", "rev-vdW-DF2": -1.46, "r²SCAN+rVV10": -1.53, "optB88-vdW": -1.33, "RPBE": -1.37}, {"member": "ε-TaN(10-11)", "rev-vdW-DF2": -1.23, "r²SCAN+rVV10": -1.18, "optB88-vdW": -1.14, "RPBE": -1.09}], "agreement": {"margin": 0.05, "all methods but RPBE": {"on_each_member's_sign": {"agree": 3, "disagree": 0}, "on_each_pair's_order": {"agree": 3, "disagree": 0}}, "all methods": {"on_each_member's_sign": {"agree": 3, "disagree": 0}, "on_each_pair's_order": {"agree": 3, "disagree": 0}}, "r²SCAN+rVV10 against rev-vdW-DF2": {"on_each_member's_sign": {"agree": 3, "disagree": 0}, "on_each_pair's_order": {"agree": 3, "disagree": 0}, "mean_difference": 0.03, "mean_absolute_difference_as_percent_of_the_mean_size": 7.1, "mean_absolute_difference_in_changes_between_members_as_percent_of_their_mean_size": 8.9}, "optB88-vdW against rev-vdW-DF2": {"on_each_member's_sign": {"agree": 3, "disagree": 0}, "on_each_pair's_order": {"agree": 3, "disagree": 0}, "mean_difference": 0.0867, "mean_absolute_difference_as_percent_of_the_mean_size": 8.0, "mean_absolute_difference_in_changes_between_members_as_percent_of_their_mean_size": 4.5}, "RPBE against rev-vdW-DF2": {"on_each_member's_sign": {"agree": 3, "disagree": 0}, "on_each_pair's_order": {"agree": 3, "disagree": 0}, "mean_difference": 0.0333, "mean_absolute_difference_as_percent_of_the_mean_size": 11.1, "mean_absolute_difference_in_changes_between_members_as_percent_of_their_mean_size": 13.4}}}, {"quantity": "the barrier, as the rise from the reactants to the highest of them, the top and the products, in eV", "methods_and_checks": ["Plane-wave PAW DFT. rev-vdW-DF2 made the structures and vibrations, from starts that learned potentials proposed, and r²SCAN+rVV10, optB88-vdW and RPBE are single points on those structures. optB88-vdW is close kin to rev-vdW-DF2, so their agreement shows little, and RPBE has no dispersion, so it binds large fragments too weakly. A star marks what is adsorbed. Each fragment is alone in its cell on a clean face, where a film that grows is crowded and rough. Energies are electronic, with no zero-point energy unless they say so. Against 15 barriers of small molecules on Ru, Rh, Ir and NiAl, derived from measurements (three are those of functionals that match molecular beams, one of them RPBE), the mean absolute error was 0.41 eV (46% of the mean size) in rev-vdW-DF2, 0.50 (55%) in r²SCAN+rVV10, 0.35 (39%) in optB88-vdW and 0.16 (18%) in RPBE. On average rev-vdW-DF2 put the 7 from the gas 0.56 eV (77%) too low, the 5 splittings on the surface 0.29 eV (31%) too low and the 3 recombinations 0.28 eV (22%) too high. In rev-vdW-DF2, 29 differences between them of over 0.2 eV (0.87 on average) were 58% off, and 86% had the right sign. So rev-vdW-DF2 missed our pass mark (0.2 eV and 25%, with differences under 50% off and 85% right in sign). RPBE met it. Trends between faces are barely tested. No measured case had a halogen, a precursor or a large ligand, or was on Mo or a silicide. In all 26 whole reactions that were checked against tabulated enthalpies (of metal halides, carbonyls and RuO₄), all four methods put the way from the gaseous precursor to the film too far uphill, by a mean 1.6 to 1.9 eV a molecule (47% to 57% of the mean size). Their spread doesn't show this error, and how it's shared among the steps is unknown."], "members": [{"member": "Al₃Ta(110)", "rev-vdW-DF2": 2.18, "r²SCAN+rVV10": 2.36, "optB88-vdW": 2.17, "RPBE": 2.13}, {"member": "TaSi₂(10-12)", "rev-vdW-DF2": 1.99, "r²SCAN+rVV10": 2.21, "optB88-vdW": 2.08, "RPBE": 2.77}, {"member": "ε-TaN(10-11)", "rev-vdW-DF2": 1.5, "r²SCAN+rVV10": 1.61, "optB88-vdW": 1.58, "RPBE": 1.85}], "agreement": {"margin": 0.05, "all methods but RPBE": {"on_each_member's_sign": {"agree": 3, "disagree": 0}, "on_each_pair's_order": {"agree": 3, "disagree": 0}}, "all methods": {"on_each_member's_sign": {"agree": 3, "disagree": 0}, "on_each_pair's_order": {"agree": 2, "disagree": 1}}, "r²SCAN+rVV10 against rev-vdW-DF2": {"on_each_member's_sign": {"agree": 3, "disagree": 0}, "on_each_pair's_order": {"agree": 3, "disagree": 0}, "mean_difference": 0.17, "mean_absolute_difference_as_percent_of_the_mean_size": 9.0, "mean_absolute_difference_in_changes_between_members_as_percent_of_their_mean_size": 16.2}, "optB88-vdW against rev-vdW-DF2": {"on_each_member's_sign": {"agree": 3, "disagree": 0}, "on_each_pair's_order": {"agree": 3, "disagree": 0}, "mean_difference": 0.0533, "mean_absolute_difference_as_percent_of_the_mean_size": 3.2, "mean_absolute_difference_in_changes_between_members_as_percent_of_their_mean_size": 14.7}, "RPBE against rev-vdW-DF2": {"on_each_member's_sign": {"agree": 3, "disagree": 0}, "on_each_pair's_order": {"agree": 2, "disagree": 1}, "mean_difference": 0.36, "mean_absolute_difference_as_percent_of_the_mean_size": 20.8, "mean_absolute_difference_in_changes_between_members_as_percent_of_their_mean_size": 122.1}}}]}